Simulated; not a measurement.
{"material": "amorphous Hf₀.₇Tm₀.₃O₁.₈₅ on InGaAs₂", "family": "amorphous insulators on silicon, germanium and other cubic channels", "design": {"channel": "InGaAs2", "host": "Hf", "guest": "Tm", "share": 0.3, "nitrogen": 0}, "what": "one periodic stack of amorphous Hf₀.₇Tm₀.₃O₁.₈₅ and InGaAs₂(001), with two interfaces", "formula": "Ga24Hf33In24Tm14As40O99", "method": "A stack is periodic, with two abrupt interfaces on InGaAs₂(001), and has no native oxide, interlayer, hydrogen or fixed charge. Both of the channel's faces end in Ga and In. The insulator has just enough extra anions to take the electrons of the faces' cut bonds. The channel is an unstrained, ordered cell of eight atoms, and not a random alloy. The insulator was melted and quenched between the faces by the learned potential PET-MAD, with every mass set to 25 u, under restraints that keep the channel whole, its back bonds free of anions, the anions apart and the film unpolarised. Then r²SCAN relaxed it for up to about eight steps at one k-point, with the channel's inner planes held, and lined up the two sides by the potentials at their atoms. The insulator's edges are medians over 6 cells of the glass alone, which PET-MAD quenched and r²SCAN relaxed. They are from PBE0 with 1/ε∞ of exact exchange, in one snapshot of PET-MAD's zero-point and 300 K vibrations. The channel's edges are HSE06's at r²SCAN's lattice, with the valence edge raised as spin–orbit coupling raises r²SCAN's. The code is our DFT code, but for the channel's lattice and spin–orbit shift and the glass's ε∞, which are VASP's.", "check_against_measurements": {"summary": "This method failed its check, against internal photoemission from one group on 12 channels and photoemission from seven groups on silicon. Between channels, a change in the insulator's conduction edge over the channel's valence edge was 0.68 eV off (root mean square), where 0.5 was allowed and predicting no change gives 0.70. A change of insulator was 0.69 eV off for electrons, against 0.64, and 0.87 for holes, against 0.92. Without silica, both were about twice as far off as predicting no change. Against internal photoemission, the conduction edges of insulators other than silica lay 0.5 eV too low on silicon, on average, and 0.5 eV too high on germanium. Barriers for holes were 0.7 eV too high on average, and Al₂O₃'s and HfO₂'s on silicon 0.9 to 2.3 eV too high. Nine of the alloy channels weren't compared, SiGe among them. The channel's gap, which the barrier for electrons subtracts, is unchecked, as are the density, the permittivity and the bonds.", "properties": {}}, "known_limit": "Where our DFT code holds a lanthanide's 4f shell in the core, it uses pslibrary's PAW files with an added f projector. That projector was set by agreement with VASP, so a repeat in VASP isn't wholly independent.", "caveats": ["The potential feels no long-range field, and it sets where the ions near the interface end up, and so the interface's dipole. Melting eight pairs again in r²SCAN moved their mean barriers by up to 0.7 eV, and the standard errors leave that out.", "A stack has a gap if r²SCAN gives it over 0.3 eV at its one k-point. The others are averaged in, and the mean is unsound if they are the majority.", "The learned potential treated Tm as Lu. DFT has Tm with its 4f shell in the core, so the edges leave out any 4f levels.", "By our own rule, a cell is partly crystallised if its cations' strongest Bragg peak is over half a perfect crystal's. Glassy ones have 0.15 to 0.4 of it, and some lie between.", "The hybrid's gaps of these glasses can miss those of real films by about 2 eV either way. Silica's is 9.9 eV against a measured 8.9 (Afanas'ev and Stesmans, 2000)."], "against_photoemission": "This very pair wasn't compared. In the check's HfO₂ on InGaAs₂, the insulator's conduction edge over the channel's valence edge is within 0.1 eV of one group's measured value, and the barrier for holes is 0.55 eV above what follows from that group's gap of the insulator. This design may miss by another amount.", "this_stack": {"electron_barrier_ev": 3.07, "hole_barrier_ev": 2.503, "r2scan_gap_at_one_k_point_ev": 1.344}, "mean_of_all_stacks": {"electron_barrier_ev": 3.047, "hole_barrier_ev": 2.526, "percent_with_a_gap": 100.0}, "partly_crystallised": false, "strongest_bragg_peak_of_the_cations": 0.27, "mean_atom_of_the_channel_faces": {"bonds_to_insulator_anions": 2.188, "bonds_to_insulator_cations": 0.188, "bonds_along_the_face": 0.0, "share_with_under_four_bonds": 0.062}, "largest_force_left_ev_angstrom": 0.733, "quench_ps": 13.8, "structure_from_learned_potential": {"lattice_angstrom": [[11.782, 0.0, 0.0], [0.0, 11.782, 0.0], [0.0, 0.0, 31.276]], "sites_fractional": [["Ga", 0.0107, 0.0272, 0.4712], ["In", 0.2351, 0.243, 0.479], ["Ga", 0.9931, 0.5184, 0.468], ["In", 0.2007, 0.7531, 0.477], ["Ga", 0.4553, 0.9781, 0.475], ["In", 0.7387, 0.2426, 0.4642], ["Ga", 0.5251, 0.5399, 0.4608], ["In", 0.7288, 0.7407, 0.4691], ["As", 0.1139, 0.3772, 0.427], ["As", 0.3741, 0.1275, 0.4261], ["As", 0.0999, 0.8817, 0.4219], ["As", 0.3678, 0.6398, 0.4285], ["As", 0.6051, 0.3765, 0.4216], ["As", 0.892, 0.1374, 0.4212], ["As", 0.6022, 0.8821, 0.4283], ["As", 0.875, 0.6313, 0.4206], ["Ga", 0.0076, 0.2589, 0.3755], ["In", 0.2488, 0.9987, 0.3773], ["Ga", 0.9956, 0.7503, 0.375], ["In", 0.2506, 0.4992, 0.3788], ["Ga", 0.4907, 0.2451, 0.3762], ["In", 0.749, 0.0005, 0.3788], ["Ga", 0.4957, 0.7523, 0.3784], ["In", 0.7483, 0.4976, 0.375], ["As", 0.1151, 0.125, 0.3296], ["As", 0.385, 0.375, 0.3296], ["As", 0.1151, 0.625, 0.3296], ["As", 0.385, 0.875, 0.3296], ["As", 0.6151, 0.125, 0.3296], ["As", 0.885, 0.375, 0.3296], ["As", 0.6151, 0.625, 0.3296], ["As", 0.885, 0.875, 0.3296], ["Ga", 0.0, 0.0, 0.2825], ["In", 0.25, 0.25, 0.2825], ["Ga", 0.0, 0.5, 0.2825], ["In", 0.25, 0.75, 0.2825], ["Ga", 0.5, 0.0, 0.2825], ["In", 0.75, 0.25, 0.2825], ["Ga", 0.5, 0.5, 0.2825], ["In", 0.75, 0.75, 0.2825], ["As", 0.1151, 0.375, 0.2354], ["As", 0.385, 0.125, 0.2354], ["As", 0.1151, 0.875, 0.2354], ["As", 0.385, 0.625, 0.2354], ["As", 0.6151, 0.375, 0.2354], ["As", 0.885, 0.125, 0.2354], ["As", 0.6151, 0.875, 0.2354], ["As", 0.885, 0.625, 0.2354], ["Ga", 0.0, 0.25, 0.1883], ["In", 0.25, 0.0, 0.1883], ["Ga", 0.0, 0.75, 0.1883], ["In", 0.25, 0.5, 0.1883], ["Ga", 0.5, 0.25, 0.1883], ["In", 0.75, 0.0, 0.1883], ["Ga", 0.5, 0.75, 0.1883], ["In", 0.75, 0.5, 0.1883], ["As", 0.1151, 0.125, 0.1413], ["As", 0.385, 0.375, 0.1413], ["As", 0.1151, 0.625, 0.1413], ["As", 0.385, 0.875, 0.1413], ["As", 0.6151, 0.125, 0.1413], ["As", 0.885, 0.375, 0.1413], ["As", 0.6151, 0.625, 0.1413], ["As", 0.885, 0.875, 0.1413], ["Ga", 0.9963, 0.0037, 0.0972], ["In", 0.2561, 0.2459, 0.0932], ["Ga", 0.0015, 0.4973, 0.0947], ["In", 0.2562, 0.7478, 0.0933], ["Ga", 0.4947, 0.0014, 0.0955], ["In", 0.748, 0.2527, 0.0918], ["Ga", 0.4992, 0.4948, 0.0919], ["In", 0.7599, 0.7408, 0.095], ["As", 0.1177, 0.3787, 0.0479], ["As", 0.399, 0.1288, 0.0462], ["As", 0.1114, 0.882, 0.0524], ["As", 0.3956, 0.6249, 0.0444], ["As", 0.6091, 0.3593, 0.0369], ["As", 0.8951, 0.1301, 0.0473], ["As", 0.6209, 0.8693, 0.0534], ["As", 0.8892, 0.6161, 0.0428], ["Ga", 0.0197, 0.2466, 0.9983], ["In", 0.2248, 0.0338, 0.0097], ["Ga", 0.0265, 0.7382, 0.0057], ["In", 0.2397, 0.5175, 0.0015], ["Ga", 0.5588, 0.2165, 0.9757], ["In", 0.7522, 0.9971, 0.0099], ["Ga", 0.5288, 0.7467, 0.0009], ["In", 0.731, 0.5103, 0.9966], ["O", 0.8596, 0.6582, 0.7339], ["Hf", 0.8519, 0.1184, 0.7315], ["Hf", 0.1977, 0.7929, 0.9364], ["Tm", 0.5274, 0.9343, 0.5911], ["O", 0.7369, 0.7764, 0.8003], ["O", 0.7781, 0.244, 0.6965], ["O", 0.2741, 0.9395, 0.9547], ["Hf", 0.6573, 0.8562, 0.8472], ["Hf", 0.7205, 0.4009, 0.7266], ["O", 0.0185, 0.8068, 0.9525], ["O", 0.8749, 0.404, 0.7629], ["O", 0.0552, 0.394, 0.6903], ["O", 0.2992, 0.5203, 0.5449], ["O", 0.4245, 0.1649, 0.9475], ["Hf", 0.6101, 0.5969, 0.9126], ["Tm", 0.356, 0.6291, 0.5946], ["Hf", 0.3331, 0.3678, 0.5674], ["O", 0.2478, 0.0927, 0.7976], ["O", 0.7401, 0.4814, 0.9254], ["Hf", 0.3205, 0.1761, 0.6499], ["O", 0.2794, 0.5344, 0.8365], ["O", 0.1399, 0.8901, 0.6305], ["Hf", 0.5993, 0.1345, 0.7715], ["O", 0.2889, 0.8476, 0.7131], ["O", 0.2185, 0.0986, 0.5794], ["O", 0.4576, 0.1603, 0.8127], ["Tm", 0.9197, 0.8357, 0.7408], ["O", 0.4874, 0.5999, 0.866], ["Hf", 0.0983, 0.7129, 0.6403], ["Hf", 0.5729, 0.907, 0.7054], ["O", 0.6783, 0.2425, 0.9351], ["Tm", 0.1554, 0.1716, 0.743], ["O", 0.4518, 0.0403, 0.532], ["Hf", 0.1812, 0.8285, 0.7629], ["O", 0.4729, 0.8349, 0.9586], ["Tm", 0.5824, 0.4472, 0.6173], ["Hf", 0.8262, 0.3338, 0.91], ["O", 0.0162, 0.04, 0.8593], ["O", 0.5797, 0.4401, 0.6857], ["O", 0.0728, 0.5017, 0.7749], ["O", 0.8683, 0.9862, 0.7748], ["O", 0.0179, 0.1372, 0.6233], ["O", 0.6088, 0.8249, 0.5502], ["O", 0.0794, 0.9454, 0.7293], ["Hf", 0.6773, 0.6739, 0.564], ["O", 0.7544, 0.2915, 0.6154], ["O", 0.1631, 0.6733, 0.9847], ["Hf", 0.9654, 0.5262, 0.7212], ["O", 0.096, 0.6139, 0.4973], ["O", 0.325, 0.8969, 0.489], ["O", 0.6391, 0.098, 0.5817], ["Tm", 0.271, 0.2537, 0.9308], ["O", 0.4714, 0.9987, 0.7482], ["Tm", 0.2127, 0.4433, 0.664], ["Hf", 0.4457, 0.3578, 0.7168], ["O", 0.3643, 0.3419, 0.8773], ["Hf", 0.4284, 0.9819, 0.8116], ["O", 0.3756, 0.3719, 0.779], ["O", 0.1303, 0.874, 0.8865], ["Tm", 0.9497, 0.9125, 0.9038], ["O", 0.7309, 0.5022, 0.578], ["O", 0.1694, 0.5566, 0.6148], ["Hf", 0.5468, 0.1942, 0.5374], ["O", 0.6651, 0.0665, 0.7176], ["O", 0.0051, 0.1627, 0.7051], ["O", 0.5339, 0.6121, 0.5926], ["Hf", 0.3193, 0.2553, 0.8246], ["O", 0.3594, 0.9971, 0.8763], ["O", 0.9004, 0.1866, 0.5454], ["O", 0.6352, 0.6522, 0.9754], ["O", 0.6088, 0.0044, 0.8135], ["O", 0.1154, 0.1102, 0.5045], ["O", 0.961, 0.8222, 0.6663], ["Tm", 0.9513, 0.8174, 0.5499], ["O", 0.4825, 0.5055, 0.9396], ["O", 0.4683, 0.8341, 0.6619], ["O", 0.817, 0.723, 0.5248], ["O", 0.5375, 0.7496, 0.7359], ["O", 0.2513, 0.4329, 0.9438], ["O", 0.4905, 0.8278, 0.8297], ["Hf", 0.0421, 0.0054, 0.6668], ["O", 0.3467, 0.8593, 0.5845], ["O", 0.9818, 0.1906, 0.7882], ["O", 0.2364, 0.2991, 0.6172], ["O", 0.8993, 0.9649, 0.5063], ["Hf", 0.4464, 0.9863, 0.9341], ["O", 0.2839, 0.675, 0.7699], ["O", 0.5847, 0.9772, 0.8958], ["O", 0.5006, 0.3018, 0.585], ["Tm", 0.0838, 0.5133, 0.557], ["O", 0.0867, 0.625, 0.6942], ["O", 0.283, 0.2761, 0.7042], ["O", 0.6468, 0.9628, 0.6463], ["O", 0.2166, 0.0643, 0.6791], ["Hf", 0.875, 0.088, 0.8265], ["O", 0.9284, 0.3769, 0.861], ["Hf", 0.8212, 0.3681, 0.5613], ["Hf", 0.7133, 0.0746, 0.9145], ["Hf", 0.9949, 0.3596, 0.8039], ["Hf", 0.2588, 0.959, 0.5455], ["O", 0.2692, 0.8816, 0.814], ["Hf", 0.6955, 0.687, 0.7512], ["Hf", 0.1901, 0.0173, 0.8547], ["O", 0.6087, 0.0616, 0.9724], ["O", 0.7303, 0.8278, 0.7079], ["Tm", 0.9277, 0.2997, 0.6564], ["O", 0.1297, 0.8556, 0.5314], ["O", 0.3329, 0.5059, 0.7147], ["O", 0.8513, 0.9413, 0.589], ["O", 0.1471, 0.1721, 0.9756], ["O", 0.5818, 0.2962, 0.7488], ["O", 0.0117, 0.6795, 0.5869], ["O", 0.6794, 0.7389, 0.8912], ["Hf", 0.7972, 0.866, 0.6462], ["O", 0.1714, 0.3185, 0.7934], ["O", 0.7508, 0.7292, 0.6169], ["Tm", 0.6496, 0.1604, 0.651], ["O", 0.8, 0.9587, 0.8656], ["O", 0.2134, 0.179, 0.874], ["O", 0.4085, 0.0374, 0.6331], ["O", 0.2789, 0.7188, 0.6479], ["O", 0.6717, 0.0996, 0.4989], ["O", 0.6633, 0.528, 0.7616], ["O", 0.8367, 0.4604, 0.6836], ["O", 0.2878, 0.6824, 0.9026], ["Tm", 0.3559, 0.7089, 0.8374], ["Hf", 0.7942, 0.0578, 0.5449], ["O", 0.8322, 0.9946, 0.9486], ["O", 0.6198, 0.6119, 0.4962], ["O", 0.8077, 0.1815, 0.8766], ["O", 0.9279, 0.307, 0.9569], ["O", 0.9855, 0.3584, 0.592], ["O", 0.3858, 0.4651, 0.6235], ["O", 0.0403, 0.7679, 0.7816], ["Tm", 0.3814, 0.6919, 0.708], ["Hf", 0.2466, 0.4958, 0.7773], ["Hf", 0.0752, 0.2017, 0.5681], ["O", 0.7592, 0.1773, 0.7864], ["Hf", 0.3584, 0.5056, 0.898], ["O", 0.9298, 0.4511, 0.5163], ["O", 0.1713, 0.3287, 0.5381], ["O", 0.394, 0.2743, 0.5154], ["Hf", 0.3059, 0.9025, 0.6516], ["O", 0.8692, 0.0085, 0.6818], ["O", 0.4797, 0.2293, 0.6717], ["O", 0.6886, 0.3051, 0.5248]]}, "structure_after_r2scan": {"lattice_angstrom": [[11.782, 0.0, 0.0], [0.0, 11.782, 0.0], [0.0, 0.0, 31.276]], "sites_fractional": [["Ga", 0.0006, 0.024, 0.4658], ["In", 0.2326, 0.24, 0.4777], ["Ga", 0.983, 0.5181, 0.4671], ["In", 0.2041, 0.7415, 0.4744], ["Ga", 0.457, 0.977, 0.4712], ["In", 0.7316, 0.2363, 0.463], ["Ga", 0.511, 0.5383, 0.4724], ["In", 0.7161, 0.7586, 0.4799], ["As", 0.1098, 0.3774, 0.4269], ["As", 0.3729, 0.1284, 0.4253], ["As", 0.0986, 0.8759, 0.4216], ["As", 0.3696, 0.6359, 0.4285], ["As", 0.5983, 0.3811, 0.4252], ["As", 0.8842, 0.1379, 0.4182], ["As", 0.6011, 0.8784, 0.4264], ["As", 0.8633, 0.6416, 0.424], ["Ga", 0.0074, 0.259, 0.3751], ["In", 0.2468, 0.9958, 0.3778], ["Ga", 0.9904, 0.7454, 0.3757], ["In", 0.2485, 0.4969, 0.3792], ["Ga", 0.4921, 0.2484, 0.3773], ["In", 0.7464, 0.9973, 0.3779], ["Ga", 0.4948, 0.7484, 0.3779], ["In", 0.7475, 0.4989, 0.3779], ["As", 0.1151, 0.125, 0.3296], ["As", 0.385, 0.375, 0.3296], ["As", 0.1151, 0.625, 0.3296], ["As", 0.385, 0.875, 0.3296], ["As", 0.6151, 0.125, 0.3296], ["As", 0.885, 0.375, 0.3296], ["As", 0.6151, 0.625, 0.3296], ["As", 0.885, 0.875, 0.3296], ["Ga", 0.0, 0.0, 0.2825], ["In", 0.25, 0.25, 0.2825], ["Ga", 0.0, 0.5, 0.2825], ["In", 0.25, 0.75, 0.2825], ["Ga", 0.5, 0.0, 0.2825], ["In", 0.75, 0.25, 0.2825], ["Ga", 0.5, 0.5, 0.2825], ["In", 0.75, 0.75, 0.2825], ["As", 0.1151, 0.375, 0.2354], ["As", 0.385, 0.125, 0.2354], ["As", 0.1151, 0.875, 0.2354], ["As", 0.385, 0.625, 0.2354], ["As", 0.6151, 0.375, 0.2354], ["As", 0.885, 0.125, 0.2354], ["As", 0.6151, 0.875, 0.2354], ["As", 0.885, 0.625, 0.2354], ["Ga", 0.0, 0.25, 0.1883], ["In", 0.25, 0.0, 0.1883], ["Ga", 0.0, 0.75, 0.1883], ["In", 0.25, 0.5, 0.1883], ["Ga", 0.5, 0.25, 0.1883], ["In", 0.75, 0.0, 0.1883], ["Ga", 0.5, 0.75, 0.1883], ["In", 0.75, 0.5, 0.1883], ["As", 0.1151, 0.125, 0.1413], ["As", 0.385, 0.375, 0.1413], ["As", 0.1151, 0.625, 0.1413], ["As", 0.385, 0.875, 0.1413], ["As", 0.6151, 0.125, 0.1413], ["As", 0.885, 0.375, 0.1413], ["As", 0.6151, 0.625, 0.1413], ["As", 0.885, 0.875, 0.1413], ["Ga", 0.9997, 0.0007, 0.0967], ["In", 0.2583, 0.2433, 0.0934], ["Ga", 0.0038, 0.4951, 0.0941], ["In", 0.2597, 0.7446, 0.0933], ["Ga", 0.4973, 0.0004, 0.0951], ["In", 0.7508, 0.2502, 0.0912], ["Ga", 0.5017, 0.4936, 0.0922], ["In", 0.7626, 0.7381, 0.0944], ["As", 0.1211, 0.3751, 0.0472], ["As", 0.4027, 0.1297, 0.0459], ["As", 0.1168, 0.8792, 0.0518], ["As", 0.4015, 0.6232, 0.0442], ["As", 0.6117, 0.3528, 0.0351], ["As", 0.9011, 0.1287, 0.0467], ["As", 0.6236, 0.8672, 0.0526], ["As", 0.8945, 0.6136, 0.0418], ["Ga", 0.028, 0.2413, 0.9968], ["In", 0.2332, 0.029, 0.009], ["Ga", 0.0372, 0.7322, 0.0052], ["In", 0.249, 0.5103, 0.0016], ["Ga", 0.5728, 0.2122, 0.9729], ["In", 0.7608, 0.9922, 0.0096], ["Ga", 0.5376, 0.7402, 1.0], ["In", 0.7394, 0.5021, 0.9956], ["O", 0.8866, 0.649, 0.7319], ["Hf", 0.8759, 0.1091, 0.7306], ["Hf", 0.2132, 0.7858, 0.9369], ["Tm", 0.5499, 0.9173, 0.5903], ["O", 0.7539, 0.7654, 0.7997], ["O", 0.7992, 0.2306, 0.6943], ["O", 0.2876, 0.9344, 0.9552], ["Hf", 0.6739, 0.847, 0.8464], ["Hf", 0.7403, 0.3892, 0.7244], ["O", 0.0331, 0.7996, 0.9519], ["O", 0.8976, 0.3895, 0.7587], ["O", 0.0759, 0.3835, 0.685], ["O", 0.3653, 0.506, 0.5351], ["O", 0.4381, 0.1595, 0.9461], ["Hf", 0.623, 0.5908, 0.9125], ["Tm", 0.3789, 0.6247, 0.588], ["Hf", 0.3471, 0.3584, 0.5644], ["O", 0.2689, 0.0815, 0.7975], ["O", 0.7519, 0.4738, 0.9239], ["Hf", 0.3481, 0.1719, 0.65], ["O", 0.293, 0.529, 0.8352], ["O", 0.1649, 0.8817, 0.6258], ["Hf", 0.6201, 0.1248, 0.7704], ["O", 0.3095, 0.837, 0.7098], ["O", 0.2139, 0.0825, 0.5643], ["O", 0.4746, 0.1548, 0.8099], ["Tm", 0.9434, 0.8308, 0.7368], ["O", 0.5004, 0.5938, 0.866], ["Hf", 0.1201, 0.7044, 0.6355], ["Hf", 0.5994, 0.895, 0.7048], ["O", 0.6921, 0.2355, 0.9329], ["Tm", 0.1741, 0.153, 0.7412], ["O", 0.4616, 0.0198, 0.5309], ["Hf", 0.2065, 0.8291, 0.7602], ["O", 0.4822, 0.8252, 0.9567], ["Tm", 0.5915, 0.4332, 0.617], ["Hf", 0.8397, 0.327, 0.907], ["O", 0.0336, 0.0336, 0.8587], ["O", 0.5954, 0.4314, 0.6855], ["O", 0.0925, 0.4908, 0.7713], ["O", 0.8894, 0.976, 0.7743], ["O", 0.0323, 0.1241, 0.619], ["O", 0.6606, 0.8352, 0.5454], ["O", 0.1067, 0.9518, 0.7298], ["Hf", 0.7025, 0.6555, 0.5668], ["O", 0.7513, 0.2878, 0.6149], ["O", 0.1743, 0.6671, 0.9851], ["Hf", 0.9868, 0.5139, 0.7173], ["O", 0.0911, 0.6054, 0.4981], ["O", 0.3287, 0.8922, 0.4847], ["O", 0.6487, 0.0822, 0.5808], ["Tm", 0.2835, 0.2483, 0.9305], ["O", 0.4945, 0.9839, 0.7478], ["Tm", 0.2326, 0.4452, 0.659], ["Hf", 0.4641, 0.3482, 0.7182], ["O", 0.3764, 0.3366, 0.8767], ["Hf", 0.4469, 0.9762, 0.8111], ["O", 0.396, 0.3691, 0.7795], ["O", 0.1469, 0.8677, 0.8872], ["Tm", 0.9652, 0.907, 0.904], ["O", 0.7404, 0.4899, 0.5761], ["O", 0.1952, 0.5464, 0.603], ["Hf", 0.5488, 0.1781, 0.5375], ["O", 0.6874, 0.0542, 0.7171], ["O", 0.0259, 0.1556, 0.7011], ["O", 0.5562, 0.6156, 0.597], ["Hf", 0.3367, 0.2487, 0.8238], ["O", 0.3772, 0.9898, 0.8761], ["O", 0.889, 0.1672, 0.5458], ["O", 0.646, 0.6468, 0.9752], ["O", 0.6267, 0.0007, 0.8148], ["O", 0.0883, 0.1276, 0.4967], ["O", 0.9911, 0.8135, 0.6647], ["Tm", 0.9685, 0.8019, 0.5448], ["O", 0.4942, 0.5006, 0.9399], ["O", 0.4909, 0.8323, 0.6602], ["O", 0.8348, 0.6973, 0.5241], ["O", 0.5637, 0.7367, 0.7325], ["O", 0.2629, 0.4282, 0.9434], ["O", 0.5083, 0.8208, 0.8284], ["Hf", 0.0662, 0.0001, 0.6629], ["O", 0.3748, 0.8352, 0.5824], ["O", 0.0013, 0.1792, 0.7852], ["O", 0.2599, 0.2873, 0.6177], ["O", 0.9002, 0.9453, 0.5017], ["Hf", 0.4623, 0.9795, 0.9336], ["O", 0.3092, 0.668, 0.7678], ["O", 0.6008, 0.9662, 0.8959], ["O", 0.5024, 0.2816, 0.5864], ["Tm", 0.0676, 0.5018, 0.5566], ["O", 0.1103, 0.6029, 0.6853], ["O", 0.3085, 0.26, 0.706], ["O", 0.6726, 0.95, 0.645], ["O", 0.239, 0.0547, 0.6748], ["Hf", 0.8929, 0.0791, 0.8256], ["O", 0.9431, 0.3665, 0.8573], ["Hf", 0.8209, 0.347, 0.559], ["Hf", 0.7283, 0.0668, 0.9133], ["Hf", 0.0148, 0.3488, 0.801], ["Hf", 0.2817, 0.9386, 0.5445], ["O", 0.2867, 0.8726, 0.8143], ["Hf", 0.7225, 0.6762, 0.7495], ["Hf", 0.2081, 0.0091, 0.8546], ["O", 0.6206, 0.056, 0.9712], ["O", 0.7574, 0.8173, 0.7068], ["Tm", 0.9465, 0.2893, 0.6541], ["O", 0.1512, 0.8335, 0.5315], ["O", 0.3512, 0.4955, 0.7127], ["O", 0.875, 0.9255, 0.5869], ["O", 0.1552, 0.1667, 0.9744], ["O", 0.6028, 0.2875, 0.7489], ["O", 0.017, 0.6672, 0.5875], ["O", 0.6947, 0.732, 0.891], ["Hf", 0.8231, 0.8563, 0.644], ["O", 0.1909, 0.3076, 0.7921], ["O", 0.7717, 0.7157, 0.619], ["Tm", 0.6675, 0.1484, 0.6501], ["O", 0.8164, 0.9512, 0.8648], ["O", 0.2312, 0.1701, 0.8733], ["O", 0.4202, 0.0299, 0.6248], ["O", 0.3003, 0.704, 0.6457], ["O", 0.6728, 0.089, 0.4969], ["O", 0.6913, 0.5171, 0.7601], ["O", 0.8555, 0.4493, 0.681], ["O", 0.3005, 0.6755, 0.9025], ["Tm", 0.3707, 0.7025, 0.8364], ["Hf", 0.7918, 0.0302, 0.542], ["O", 0.8461, 0.9896, 0.9488], ["O", 0.6114, 0.6196, 0.503], ["O", 0.8225, 0.1728, 0.8752], ["O", 0.9398, 0.3014, 0.9542], ["O", 0.9861, 0.3447, 0.5883], ["O", 0.4026, 0.4603, 0.6204], ["O", 0.0703, 0.7536, 0.7733], ["Tm", 0.4046, 0.6806, 0.7056], ["Hf", 0.2657, 0.4904, 0.7758], ["Hf", 0.0755, 0.1876, 0.5609], ["O", 0.78, 0.1678, 0.7849], ["Hf", 0.3707, 0.5005, 0.8977], ["O", 0.9231, 0.4355, 0.5133], ["O", 0.1785, 0.3256, 0.5385], ["O", 0.399, 0.2541, 0.515], ["Hf", 0.3279, 0.8926, 0.649], ["O", 0.8961, 0.9922, 0.6831], ["O", 0.505, 0.2176, 0.6729], ["O", 0.6821, 0.2958, 0.5243]]}, "definitions": "The barrier for holes is the channel's valence edge less the insulator's, and that for electrons is the insulator's conduction edge less the channel's. By our own rule, the glass's valence edge passes over one filled level for every 20 anions, which in oxides usually puts it 0.2 to 0.7 eV under the highest, and with nitrogen can put it further. Its conduction edge passes over up to as many empty levels that are spread over fewer than ten atoms.", "run_times": ["r²SCAN and HSE06 on the channel's crystal in our DFT code (8 atoms): 279 s on 16 vCPUs (AMD EPYC).", "melt, quench and vibrations of the glass with PET-MAD, 6 runs (97 atoms): 1,733 to 1,949 s each on 4 vCPUs (AMD EPYC).", "r²SCAN relaxation of the glass in our DFT code, 6 runs (97 atoms): 218 to 363 s each on 16 vCPUs (Intel Xeon).", "levels of the glass in our DFT code, once with HSE06 and twice with dielectric-dependent PBE0, 6 runs (97 atoms): 447 to 944 s each on 16 vCPUs (AMD EPYC, Intel Xeon).", "melt and quench of the insulator on the channel with PET-MAD, 10 runs (234 atoms): 416 to 1,401 s each on 16 vCPUs (AMD EPYC, Intel Xeon).", "r²SCAN relaxation of the stack in our DFT code, 10 runs (234 atoms): 412 to 1,398 s each on 16 vCPUs (Intel Xeon)."]}